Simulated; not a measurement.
{"formula": "C13H18BrNO2", "space_group": "P2_1", "property": "relaxed structure and formation energy", "method": {"name": "r²SCAN+rVV10", "program": "dft", "known_error": "On molecular and organic crystals with hydrogen in our tests, none with a Hubbard U, it put 14 formation energies 0.1 eV per atom below their measured enthalpies, and made volumes 5% too small, on average. Its competing phases and elements may have used any of our builds. Put on one zero, their energies agreed within 0.13 meV per atom in nine of ten, but about one magnetic run in fifty ended in another state."}, "notes": ["The hull is built from a list of measured and predicted phases of these elements, in the same method. Most of those were relaxed by a learned potential and then loosely by DFT, which in a few left the potential's cell as it was.", "The formation energy leaves out zero-point energy, which matters with so much hydrogen, and in our tests those of compounds rich in N–H bonds lay 0.06 to 0.19 eV per atom below their measured enthalpies.", "The cohesive energy is relative to free atoms, and not to free molecules.", "An organic compound can lie far above the hull and still keep, since its bonds change only over high barriers.", "The groups are judged by their atoms' distances, and leave out bonds to metals.", "A label such as C1 counts that element's sites, in the structure's order.", "The formation energy is relative to graphite, H₂ molecules, O₂ molecules, N₂ molecules and solid Br₂.", "Our list of phases has no other structure of this formula, so none was compared.", "In a crystal of molecules, the gap in r²SCAN+rVV10 was typically 35 to 45% narrower than by G₀W₀ in our tests."], "values": {"formation_energy_eV_per_atom": -0.251, "energy_above_hull_meV_per_atom": 127, "cohesive_energy_eV_per_atom": 4.66, "band_gap_eV": 4.4, "gap_is_direct": false, "least_direct_gap_eV": 4.46, "density_g_per_cm3": 1.54, "volume_Å3_per_atom": 9.23, "magnetic_order": "none", "covalent_groups_of_non_metals_per_formula_unit": {"C13H18NO2": 1}, "dimensions_of_bonding": 0, "is_polar": true, "nearest_neighbours_Å": {"H–O": 0.99, "H–N": 1.03, "C–H": 1.08, "C–O": 1.22, "C–C": 1.39, "H–Br": 2.2}, "neighbours": {"C1": "4 C (3 at 1.54 and 1 at 1.55 Å)", "C2": "2 H at 1.09 Å (107° apart) and 2 C at 1.52 and 1.54 Å (C–C–C 113°)", "C3, C7, C9, C11 and C12": "1 H at 1.08 to 1.09 Å and 2 C at 1.39 to 1.40 Å (C–C–C 119 to 121°)", "C4": "3 C (2 at 1.40 and 1 at 1.54 Å)", "C5": "2 O at 1.22 and 1.33 Å (124° apart) and 1 C at 1.54 Å", "C6 and C10": "2 H at 1.09 Å (108 to 109° apart), 1 N at 1.49 Å and 1 C at 1.52 Å (N–C–C 111°)", "C8": "1 H at 1.09 Å and 3 C (1 at 1.52, 1 at 1.53 and 1 at 1.55 Å)", "C13": "3 H at 1.09 Å and 1 C at 1.53 Å", "H1, H2, H3, H4, H5, H6, H8, H9, H10, H11, H12, H13, H15, H17 and H18": "1 C at 1.08 to 1.09 Å", "H7": "1 O at 0.99 Å, facing 1 Br at 2.22 Å (O–H···Br 168°)", "H14": "1 N at 1.04 Å, facing 1 Br at 2.20 Å (N–H···Br 166°)", "H16": "1 N at 1.03 Å, facing 1 Br at 2.44 Å (N–H···Br 146°)", "O1": "1 H at 0.99 Å and 1 C at 1.33 Å", "O2": "1 C at 1.22 Å", "N": "2 H at 1.03 and 1.04 Å (107° apart) and 2 C at 1.49 Å (C–N–C 112°)", "Br": "2 H at 2.20 and 2.22 Å (84° apart)"}, "lowest_mixture_of_other_formulas": [{"formula": "CH4", "space_group": "I-43m", "share_of_atoms": 0.357, "formation_energy_eV_per_atom": -0.258, "structure_is_from": "the Materials Project"}, {"formula": "C", "share_of_atoms": 0.3}, {"formula": "H2O", "space_group": "R-3", "share_of_atoms": 0.171, "formation_energy_eV_per_atom": -1.067, "structure_is_from": "the Materials Project"}, {"formula": "NH4Br", "space_group": "P-43m", "share_of_atoms": 0.171, "formation_energy_eV_per_atom": -0.6, "structure_is_from": "the Materials Project"}], "energy_above_that_mixture_meV_per_atom": 127}, "structure": {"cell": {"a": 6.861, "b": 7.366, "c": 12.872, "beta": 96.62}, "sites": [["C", "2a", 0.0041, 0, 0.2443], ["C", "2a", 0.0285, 0.3214, 0.8169], ["C", "2a", 0.0976, 0.0968, 0.4338], ["C", "2a", 0.1107, 0.969, 0.3544], ["C", "2a", 0.1464, 0.12, 0.191], ["C", "2a", 0.1417, 0.3456, 0.9245], ["C", "2a", 0.1995, 0.0719, 0.5324], ["C", "2a", 0.1952, 0.5998, 0.754], ["C", "2a", 0.2311, 0.8178, 0.3764], ["C", "2a", 0.2921, 0.6256, 0.8653], ["C", "2a", 0.3207, 0.9218, 0.5531], ["C", "2a", 0.336, 0.7952, 0.4746], ["C", "2a", 0.3345, 0.5045, 0.6873], ["H", "2a", 0.0076, 0.2169, 0.4195], ["H", "2a", 0.0577, 0.4243, 0.9759], ["H", "2a", 0.112, 0.7602, 0.1713], ["H", "2a", 0.1062, 0.2254, 0.7716], ["H", "2a", 0.1667, 0.7364, 0.7232], ["H", "2a", 0.1806, 0.2153, 0.9611], ["H", "2a", 0.2473, 0.3634, 0.1931], ["H", "2a", 0.1855, 0.1719, 0.5928], ["H", "2a", 0.2008, 0.7044, 0.9131], ["H", "2a", 0.248, 0.717, 0.3168], ["H", "2a", 0.2682, 0.4891, 0.6068], ["H", "2a", 0.3792, 0.3697, 0.7164], ["H", "2a", 0.4033, 0.9061, 0.6297], ["H", "2a", 0.395, 0.4713, 0.9943], ["H", "2a", 0.4306, 0.6782, 0.489], ["H", "2a", 0.4236, 0.3681, 0.8817], ["H", "2a", 0.433, 0.6933, 0.8665], ["H", "2a", 0.468, 0.5848, 0.6862], ["O", "2a", 0.1421, 0.2923, 0.2213], ["O", "2a", 0.2553, 0.0633, 0.1302], ["N", "2a", 0.3281, 0.4472, 0.9186], ["Br", "2a", 0.4734, 0.561, 0.1571]], "relaxed_in": "r²SCAN+rVV10", "before_relaxation": {"source": "a measured one from the Crystallography Open Database", "space_group": "P2_1", "cell": {"a": 6.99, "b": 7.371, "c": 13.41, "beta": 97.46}, "sites": [["C", "2a", 0.0003, 0, 0.2391], ["C", "2a", 0.0295, 0.3182, 0.8183], ["C", "2a", 0.1, 0.1024, 0.4199], ["C", "2a", 0.1073, 0.9724, 0.347], ["C", "2a", 0.1376, 0.1195, 0.1876], ["C", "2a", 0.1413, 0.3382, 0.9218], ["C", "2a", 0.197, 0.0814, 0.5171], ["C", "2a", 0.1967, 0.5956, 0.7611], ["C", "2a", 0.2209, 0.8174, 0.3716], ["C", "2a", 0.2966, 0.6175, 0.8689], ["C", "2a", 0.305, 0.9274, 0.5397], ["C", "2a", 0.318, 0.8004, 0.4685], ["C", "2a", 0.3314, 0.5001, 0.6947], ["H", "2a", 0.012, 0.2194, 0.4024], ["H", "2a", 0.061, 0.4114, 0.9681], ["H", "2a", 0.104, 0.7624, 0.1745], ["H", "2a", 0.107, 0.2294, 0.7758], ["H", "2a", 0.172, 0.7244, 0.7275], ["H", "2a", 0.174, 0.2094, 0.9532], ["H", "2a", 0.178, 0.3934, 0.1716], ["H", "2a", 0.189, 0.1864, 0.5716], ["H", "2a", 0.21, 0.6964, 0.9105], ["H", "2a", 0.229, 0.7164, 0.3181], ["H", "2a", 0.269, 0.5194, 0.6358], ["H", "2a", 0.343, 0.3914, 0.7288], ["H", "2a", 0.378, 0.9094, 0.6136], ["H", "2a", 0.397, 0.4544, 0.9918], ["H", "2a", 0.411, 0.6904, 0.487], ["H", "2a", 0.416, 0.3574, 0.8772], ["H", "2a", 0.43, 0.6804, 0.8681], ["H", "2a", 0.451, 0.5524, 0.6942], ["O", "2a", 0.1351, 0.2903, 0.2158], ["O", "2a", 0.2426, 0.0624, 0.1286], ["N", "2a", 0.3285, 0.4371, 0.919], ["Br", "2a", 0.4632, 0.5564, 0.1514]]}}, "measured": ["The calculation began from the structure of COD 2009641 (Peeters et al., Acta Crystallographica C, 1994, doi:10.1107/S0108270193011801)."], "notes_on_the_results": {"notes": ["DFT reaches this structure both by itself and after a learned potential has taken the relaxation's first steps. No distortion of lower symmetry was looked for, except any that an order of spins or orbitals brings, so the crystal may be unstable against one.", "Its volume ends 6% smaller than in the measured structure from which it began. The calculation leaves out thermal and zero-point expansion.", "The strongest bonds, judged by their lengths, form separate C₁₃H₁₈O₂N groups and single Br atoms, and the shortest contact between those is H–Br at 2.20 Å. Between atoms other than H it is O–N at 3.12 Å.", "No moments survive from a start with parallel spins.", "The band gap is indirect, from Γ to a point near k = (0, 0.41, 0). The least direct gap lies at the zone-boundary point k = (0, 0, 0.5). Here k is in the reciprocal axes of the conventional cell."]}, "run_times": {"relaxation_and_ground_state": ["The learned potential PET-MAD, first guess at the structure, which DFT may not use (70 atoms): 49 s on 4 vCPUs (AMD EPYC).", "r²SCAN+rVV10 single point, 2 runs (70 atoms, 18 k-points, spin-polarised): 22 s each on 16 vCPUs (Intel Xeon).", "r²SCAN+rVV10 relaxation, 4 runs (70 atoms): from 24 s (12 k-points, 6 steps) to 59 s (18 k-points, 15 steps) on 16 vCPUs (Intel Xeon), summing to 2.5 min.", "r²SCAN+rVV10 single point with band energies, 3 runs (70 atoms, 18 k-points): from 19 s (bands at 10 k-points) to 59 s (bands at 66 k-points) on 16 vCPUs (Intel Xeon), summing to 1.8 min.", "Together these used 84 vCPU-minutes."]}}